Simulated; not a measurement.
{"material": "amorphous Sb₂₇Ge₈Se₅₇Te₈", "family": "infrared chalcogenide glasses", "design": {"base": "Se", "second": "Te", "second_percent": 8, "third": "Ge", "third_percent": 8, "fourth": "Sb", "fourth_percent": 27}, "nominal_atomic_percent": {"Ge": 8.0, "Sb": 27.0, "Se": 57.0, "Te": 8.0}, "method": "One cell of this glass, which learned potentials quenched from the melt and DFT then relaxed. One cell's values scatter about the glass's. The melts were cooled under a load, which was chosen to bring six trial glasses near their measured densities. So fast a quench leaves more disorder than a real glass has, and the composition may really crystallise or unmix. VASP then calculated the cells in r²SCAN+rVV10 at one k-point, without spin. A learned potential proposes how the ions follow a strain or a field, and directions in which it slides are pinned. That can leave one cell's modulus a fifth too high. The moduli are Voigt's averages, an upper bound. Neighbours are counted within 0.4 Å of the sum of their covalent radii but not across four-membered rings, and their means are over the atoms. The mean bond length averages each kind of bond's median. The formation energy is from the elements' crystals and molecules, with no correction. The electrons' responses are plain r²SCAN's. The spectrum is of independent electrons on a finer mesh, with the empty bands raised by HSE06's shift. Tauc's line is fitted where α is 100,000 to 400,000 per cm. The index is at 1550 nm, from that spectrum alone. The index leaves out the defects' absorption, below the Tauc gap or under 0.25 eV in r²SCAN. A nearly gapless cell's index can be a fifth from the others'.", "check_against_measurements": {"summary": "Against measurements on chalcogenide films and glasses, this method's mean error, and its root-mean-square error in a change, were: density 3% low and 4% (32 cases, and 1 with no value); Young's modulus 14% low and 20% (32 cases); index 7% high and 11% (18 cases); dielectric constant κ 4% high and 24% (8 cases, and 2 with no value); Tauc gap 22% low and 29% (27 cases). Over amorphous materials of all sorts, they were 1% high and 2% for 50 bond lengths, and 1% high and 13% for 53 coordination numbers. Between like materials the Tauc gap did no better than predicting no change. There were too few cases to judge dielectric constant κ. No formation energy or thermal conductivity was compared.", "properties": {"density": {"bar": "met", "least_change_taken_as_resolved": "10%"}, "Young's modulus": {"bar": "missed, with an error in a change of 20%, against a bar of 13% and 44% for predicting no change", "least_change_taken_as_resolved": "22%"}, "refractive index": {"bar": "missed, with an error in a change of 11%, against a bar of 3.5% and 22% for predicting no change", "least_change_taken_as_resolved": "13%"}, "mean bond length": {"bar": "missed, with an error in a change of 2.7% among films, against a bar of 2% and 22% for predicting no change", "least_change_taken_as_resolved": "4%"}, "mean coordination number": {"bar": "missed, with an error in a change of 13% (15% among films), against a bar of 10% and 69% for predicting no change", "least_change_taken_as_resolved": "17%"}}, "failed": {"Tauc gap, between like materials": "an error in a change of 29%, against a bar of 9% and 24% for predicting no change"}}, "atoms_in_the_cell": {"Ge": 8, "Sb": 26, "Se": 56, "Te": 8}, "density_g_per_cm3": 5.069, "youngs_modulus_gpa": 18.192, "mean_coordination": 2.469, "mean_bond_length_angstrom": 2.592, "formation_energy_ev_per_atom": -0.167, "bulk_modulus_gpa": 15.401, "shear_modulus_gpa": 6.98, "failures": [], "structure_from_the_learned_potential": {"cubic_cell_side_angstrom": 14.38, "positions_angstrom": {"Ge": [[12.028, 10.613, 5.175], [0.394, 9.093, 3.326], [3.206, 1.846, 6.949], [13.592, 5.864, 9.608], [8.591, 10.742, 11.117], [3.627, 13.185, 7.477], [12.57, 4.287, 12.582], [5.153, 4.433, 13.357]], "Sb": [[3.455, 14.367, 1.796], [10.491, 5.244, 8.02], [6.183, 6.091, 2.361], [14.19, 13.89, 11.345], [8.585, 1.441, 2.701], [12.036, 10.561, 0.966], [14.165, 8.125, 6.655], [13.553, 13.616, 7.058], [9.069, 13.076, 13.877], [2.578, 6.44, 4.755], [7.405, 12.927, 8.018], [5.394, 11.506, 2.485], [5.589, 8.155, 7.137], [12.242, 1.424, 4.302], [1.911, 2.856, 13.859], [11.588, 6.391, 0.638], [14.156, 8.563, 11.44], [7.485, 3.398, 6.185], [9.086, 12.044, 3.195], [4.387, 1.833, 10.605], [2.807, 10.078, 9.223], [1.313, 2.238, 3.411], [8.792, 2.968, 13.697], [1.822, 11.68, 13.404], [10.011, 1.356, 8.614], [2.833, 7.26, 0.865]], "Se": [[4.449, 3.234, 8.384], [11.243, 12.772, 5.841], [11.786, 9.136, 7.023], [7.312, 1.047, 0.494], [5.113, 12.712, 9.26], [11.967, 7.443, 10.164], [13.889, 5.606, 7.281], [4.404, 2.465, 0.087], [5.19, 6.374, 5.255], [11.046, 8.638, 13.872], [8.914, 3.628, 9.272], [12.845, 1.75, 6.844], [8.455, 7.38, 2.529], [8.253, 10.977, 0.967], [5.21, 8.219, 1.116], [6.021, 3.776, 11.282], [8.585, 10.718, 8.75], [0.032, 0.009, 3.919], [10.449, 5.347, 12.848], [4.493, 0.233, 5.771], [2.914, 12.224, 3.146], [7.87, 10.19, 5.221], [8.197, 8.525, 11.9], [8.775, 1.125, 6.265], [13.654, 11.757, 12.781], [1.958, 0.347, 8.344], [8.819, 7.244, 8.337], [2.223, 12.85, 11.078], [1.338, 0.352, 0.279], [3.229, 7.686, 8.093], [8.114, 0.16, 9.963], [1.803, 3.304, 5.765], [13.886, 5.869, 13.768], [2.001, 2.651, 11.264], [7.093, 5.361, 14.304], [12.563, 13.118, 9.427], [6.823, 13.464, 3.589], [12.961, 3.682, 10.327], [6.735, 6.246, 8.75], [2.329, 9.201, 12.617], [4.924, 12.957, 0.232], [10.537, 11.566, 12.125], [2.999, 5.152, 2.509], [2.718, 8.872, 3.716], [14.281, 11.025, 4.632], [0.222, 9.89, 9.192], [2.594, 11.192, 6.819], [13.443, 3.498, 3.226], [0.072, 9.494, 1.027], [10.996, 9.619, 3.254], [12.688, 2.247, 13.769], [3.246, 5.772, 13.085], [9.937, 3.442, 1.575], [6.887, 12.191, 11.955], [1.192, 6.519, 10.649], [5.545, 10.535, 5.378]], "Te": [[5.838, 8.351, 10.977], [10.861, 1.123, 12.366], [5.025, 10.486, 12.632], [10.918, 13.794, 1.627], [8.634, 7.58, 5.089], [13.612, 6.919, 3.998], [6.296, 2.977, 3.683], [9.868, 4.659, 5.25]]}}, "structure_relaxed_by_dft": {"cubic_cell_side_angstrom": 14.439, "positions_angstrom": {"Ge": [[12.072, 10.723, 5.178], [0.358, 9.084, 3.3], [3.174, 2.016, 7.013], [13.651, 5.98, 9.73], [8.654, 10.769, 11.125], [3.603, 13.392, 7.486], [12.68, 4.233, 12.666], [5.189, 4.426, 13.468]], "Sb": [[3.623, 14.259, 1.637], [10.517, 5.311, 8.123], [6.276, 6.239, 2.274], [14.263, 14.05, 11.352], [8.509, 1.32, 2.71], [12.002, 10.501, 0.973], [14.181, 8.256, 6.708], [13.644, 13.738, 7.047], [9.193, 13.036, 13.892], [2.549, 6.439, 4.822], [7.462, 12.996, 8.023], [5.361, 11.342, 2.469], [5.545, 8.31, 7.11], [12.411, 1.44, 4.18], [1.964, 2.902, 14.0], [11.638, 6.284, 0.704], [14.174, 8.718, 11.529], [7.571, 3.487, 6.131], [9.071, 12.033, 3.209], [4.319, 1.888, 10.623], [2.757, 10.298, 9.236], [1.501, 2.148, 3.453], [8.851, 2.824, 13.748], [1.725, 11.828, 13.58], [10.067, 1.444, 8.56], [2.84, 7.299, 0.931]], "Se": [[4.404, 3.398, 8.472], [11.318, 12.895, 5.801], [11.8, 9.303, 7.064], [7.37, 0.795, 0.44], [5.135, 12.905, 9.228], [12.016, 7.539, 10.332], [13.902, 5.741, 7.387], [4.457, 2.469, 0.17], [5.168, 6.459, 5.323], [11.076, 8.517, 13.993], [8.852, 3.679, 9.241], [12.874, 1.795, 6.765], [8.588, 7.419, 2.465], [8.298, 10.967, 0.962], [5.232, 8.278, 0.962], [6.027, 3.76, 11.377], [8.463, 10.699, 8.763], [0.135, 14.414, 3.993], [10.516, 5.203, 12.973], [4.397, 0.39, 5.745], [2.923, 12.25, 3.104], [7.82, 10.117, 5.234], [8.3, 8.572, 12.05], [8.747, 1.156, 6.257], [13.646, 11.992, 12.869], [1.991, 0.493, 8.464], [8.832, 7.357, 8.333], [2.26, 13.011, 11.264], [1.417, 0.343, 0.377], [3.193, 7.923, 8.143], [8.329, 0.059, 9.979], [1.727, 3.385, 5.78], [13.948, 5.83, 13.876], [1.99, 2.762, 11.412], [7.162, 5.337, 14.365], [12.634, 13.29, 9.41], [6.699, 13.358, 3.526], [13.03, 3.759, 10.361], [6.888, 6.327, 9.142], [2.395, 9.391, 12.746], [4.89, 12.589, 0.005], [10.671, 11.444, 12.078], [3.025, 5.182, 2.559], [2.687, 8.856, 3.715], [14.34, 11.031, 4.605], [0.166, 10.019, 9.27], [2.459, 11.442, 6.856], [13.73, 3.4, 3.001], [0.014, 9.45, 0.999], [11.006, 9.641, 3.313], [12.813, 2.146, 13.79], [3.27, 5.76, 13.218], [9.99, 3.228, 1.589], [7.002, 12.256, 11.974], [1.181, 6.666, 10.788], [5.468, 10.523, 5.486]], "Te": [[6.011, 8.028, 11.188], [10.933, 1.045, 12.421], [4.91, 10.584, 12.252], [10.954, 13.709, 1.661], [8.622, 7.537, 5.048], [13.616, 6.963, 4.11], [6.337, 3.007, 3.646], [10.045, 4.7, 5.302]]}}, "run_times": ["melt and quench on a learned NEP in LAMMPS, and an anneal on PET-MAD-S 1.6, 6 runs (98 to 102 atoms): 702 to 766 s each on 4 vCPUs (Intel Xeon).", "r²SCAN+rVV10 relaxation in VASP, 6 runs (98 to 102 atoms): 757 to 1,343 s each on 16 vCPUs (AMD EPYC, Intel Xeon).", "r²SCAN response to a field in VASP, 3 runs (98 to 102 atoms): 1,241 to 2,827 s each on 16 vCPUs (AMD EPYC, Intel Xeon).", "r²SCAN+rVV10 force constants in VASP, 3 runs (98 to 102 atoms): 472 to 1,036 s each on 16 vCPUs (AMD EPYC).", "r²SCAN+rVV10 elastic constants in VASP, 6 runs (98 to 102 atoms): 633 to 1,860 s each on 16 vCPUs (AMD EPYC, Intel Xeon).", "HSE06 levels in VASP, 4 runs (98 to 102 atoms): 193 to 251 s each on 16 vCPUs (AMD EPYC, Intel Xeon).", "r²SCAN optical spectrum in VASP, 4 runs (98 to 102 atoms): 453 to 762 s each on 16 vCPUs (AMD EPYC, Intel Xeon).", "r²SCAN response to a field in VASP, with no result: 4,746 s on 16 vCPUs (Intel Xeon)."]}